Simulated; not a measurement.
{"material": "KNbO₃/Na₀.₅Ag₀.₅TaO₃ on KNbO₃(001)", "family": "junctions of perovskite oxides", "design": {"substrate": "KNbO3", "face": "001", "first": "KNbO3", "second": "Na0.5Ag0.5TaO3"}, "junction": "KNbO₃/Na₀.₅Ag₀.₅TaO₃ on KNbO₃(001)", "structure": "perovskite", "substrate": "KNbO₃", "face": "(001)", "method": {"program": "dft", "version": "0.2.0 for most permittivities and relaxations of superlattices", "settings": "PAW at 520 eV. Each layer is relaxed in r²SCAN as a strained bulk crystal. Its band edges are those of a dielectric-dependent hybrid, which is PBE0 with its share of exact exchange set once to the inverse of the layer's electronic permittivity in r²SCAN. r²SCAN adds the shifts from a finer k-mesh and from spin–orbit coupling. The potentials at the atoms of an r²SCAN superlattice line up the two layers, whose middles are held while the interfaces relax, and the barriers are the mean of its two interfaces'."}, "check_against_measurements": {"summary": "The barrier for holes was compared with five measured junctions (Schafranek et al., 2011; Treske et al., 2015; Baniecki et al., 2017; Kim et al., 2019; Hoffmann et al., 2026), which are too few for a verdict. Two of the five are photoemission values that their authors think 0.3 and 0.4 eV too small, and two more junctions were left out since laboratories disagree. Its mean error was 0.58 eV in a value, more than the measured values' mean size of 0.34 eV, and 0.43 eV in a change between two junctions, which beats predicting no change (0.73 eV) only through one of the five. Two barriers calculated as 1.1 eV were measured as 0.16 and 0.30 eV, and one calculated as −0.54 eV as 0.15 eV. HSE06, which hadn't been chosen beforehand, did better on the same five, with 0.37 eV in a value and 0.16 eV in a change. The barrier for electrons did worse than predicting no change, with a mean error of 1.2 eV on six junctions, whose values were derived from valence offsets and gaps, or from tunnelling fits that their authors call underestimates (Kim et al., 2017 and 2019; Cho et al., 2021). Alloys and the gaps are unchecked.", "properties": {"barrier for holes": {"bar": "missed, with too few cases, an error in a change of 0.43 eV, against a bar of 0.35 and 0.73 for predicting no change, and an error in a value of 0.58 eV, against a bar of 0.17", "least_change_taken_as_resolved": "0.75 eV"}}, "failed": {"barrier for electrons": "an error in a change of 0.83 eV, against a bar of 0.13 and 0.27 for predicting no change"}}, "warnings": "An alloy is one small ordered cell, the interfaces are undoped, and the atoms don't vibrate. Whether a layer could be grown, or would relax its strain, separate or take another structure, is untested. Each bulk layer keeps a centre of inversion, so a ferroelectric is calculated unpolarised. The superlattice's free planes can polarise. In five junctions with a titanate, barring their moves in the plane changed the r²SCAN line-up by up to 0.05 eV. Relaxed in the DFT code's r²SCAN, eleven alloys' lattice constants lay from 0.1% below to 0.8% above the interpolated ones, so an alloy's strains can be out by that much. Two B cations in equal amounts are in rock-salt order, whose gap may be far from a random alloy's. The layers share an AO plane at one interface and a BO₂ plane at the other, and the barriers are the mean of the two. Those planes leave no charge even where the cations' valences differ, so any electron gas is left out.", "definitions": "The barrier for electrons is the second layer's conduction edge less the first's, and that for holes is the first's valence edge less the second's. Of the four methods, the last is the result, and the only one that the check against measurements speaks of. The substrate only sets the lattice in the plane. Strain is positive under tension, against a lattice that in an alloy is interpolated linearly between calculated ones.", "barriers_from_the_first_layer_into_the_second_eV": {"r²SCAN": {"electrons": 0.767, "holes": -0.333}, "HSE06": {"electrons": 0.88, "holes": -0.319}, "dielectric-dependent hybrid": {"electrons": 0.899, "holes": -0.24}, "that hybrid with spin–orbit coupling": {"electrons": 0.882, "holes": -0.25}}, "calculated_alignment": "staggered (type II)", "layers": [{"material": "KNbO₃", "is_an_ordered_model_of_an_alloy": false, "strains_along_the_cell_vectors_in_the_plane_percent": [0.0, 0.0], "principal_strains_in_the_plane_percent": [0.0, 0.0], "strain_along_the_growth_percent": 0.0, "mean_bonds_A": {"Nb–O": 1.998}, "mean_B_O_B_angles_degrees": {"in the plane": 180.0, "across the plane": 180.0}, "electronic_permittivity_r2scan": 5.73, "share_of_exact_exchange": 0.174, "orbitals_of_the_edges_r2scan": {"valence": {"O 2p": 1.0}, "conduction": {"Nb 4d": 1.0}}, "gap_eV": {"r²SCAN": 1.947, "HSE06": 2.828, "dielectric-dependent hybrid": 2.934, "that hybrid with spin–orbit coupling": 2.889}, "structure_before_relaxing_A": {"symbols": ["O", "O", "O", "O", "O", "O", "O", "O", "O", "O", "O", "O", "Nb", "Nb", "Nb", "Nb", "K", "K", "K", "K"], "cell": [[5.652, 0.0, 0.0], [0.0, 5.652, 0.0], [0.0, 0.0, 7.992]], "positions": [[1.2717, 1.5543, -0.199828], [4.0977, 1.2717, 0.199828], [1.5543, 4.3803, -0.199828], [4.3803, 4.0977, 0.199828], [0.28256, 0.0, 1.998], [2.54344, 2.826, 1.998], [1.2717, 1.5543, 4.195828], [4.0977, 1.2717, 3.796172], [1.5543, 4.3803, 4.195828], [4.3803, 4.0977, 3.796172], [-0.28256, 0.0, 5.994], [3.10856, 2.826, 5.994], [0.0, 0.0, 0.0], [2.826, 2.826, 0.0], [0.0, 0.0, 3.996], [2.826, 2.826, 3.996], [2.826, 0.0, 1.998], [0.0, 2.826, 1.998], [2.826, 0.0, 5.994], [0.0, 2.826, 5.994]]}, "structure_after_relaxing_A": {"symbols": ["O", "O", "O", "O", "O", "O", "O", "O", "O", "O", "O", "O", "Nb", "Nb", "Nb", "Nb", "K", "K", "K", "K"], "cell": [[5.652, 0.0, 0.0], [0.0, 5.652, 0.0], [0.0, 0.0, 7.992261]], "positions": [[1.413109, 1.412932, 7.992041], [4.239109, 1.413068, 0.00022], [1.412891, 4.238932, 7.992041], [4.238891, 4.239068, 0.00022], [-0.000508, -0.000347, 1.998065], [2.826508, 2.825653, 1.998065], [1.413109, 1.412932, 3.99635], [4.239109, 1.413068, 3.99591], [1.412891, 4.238932, 3.99635], [4.238891, 4.239068, 3.99591], [5.652508, 0.000347, 5.994196], [2.825492, 2.826347, 5.994196], [0.0, -0.0, 0.0], [2.826, 2.826, 0.0], [0.0, -0.0, 3.99613], [2.826, 2.826, 3.99613], [2.825328, -0.000307, 1.998065], [0.000672, 2.825693, 1.998065], [2.826672, 0.000307, 5.994196], [-0.000672, 2.826307, 5.994196]]}}, {"material": "Na₀.₅Ag₀.₅TaO₃", "is_an_ordered_model_of_an_alloy": true, "strains_along_the_cell_vectors_in_the_plane_percent": [2.35, 2.35], "principal_strains_in_the_plane_percent": [2.35, 2.35], "strain_along_the_growth_percent": -0.74, "mean_bonds_A": {"Ta–O": 2.0}, "mean_B_O_B_angles_degrees": {"in the plane": 165.7, "across the plane": 158.7}, "electronic_permittivity_r2scan": 5.31, "share_of_exact_exchange": 0.188, "orbitals_of_the_edges_r2scan": {"valence": {"O 2p": 0.712, "Ag 4d": 0.286}, "conduction": {"Ta 5d": 0.999}}, "gap_eV": {"r²SCAN": 2.38, "HSE06": 3.39, "dielectric-dependent hybrid": 3.592, "that hybrid with spin–orbit coupling": 3.522}, "structure_before_relaxing_A": {"symbols": ["O", "O", "O", "O", "O", "O", "O", "O", "O", "O", "O", "O", "Ta", "Ta", "Ta", "Ta", "Na", "Ag", "Na", "Ag"], "cell": [[5.652, 0.0, 0.0], [0.0, 5.652, 0.0], [0.0, 0.0, 7.701717]], "positions": [[1.2717, 1.5543, -0.192525], [4.0977, 1.2717, 0.192525], [1.5543, 4.3803, -0.192525], [4.3803, 4.0977, 0.192525], [0.282626, 0.0, 1.925429], [2.543374, 2.826, 1.925429], [1.2717, 1.5543, 4.043384], [4.0977, 1.2717, 3.658333], [1.5543, 4.3803, 4.043384], [4.3803, 4.0977, 3.658333], [-0.282626, 0.0, 5.776288], [3.108626, 2.826, 5.776288], [0.0, 0.0, 0.0], [2.826, 2.826, 0.0], [0.0, 0.0, 3.850859], [2.826, 2.826, 3.850859], [2.826, 0.0, 1.925429], [0.0, 2.826, 1.925429], [2.826, 0.0, 5.776288], [0.0, 2.826, 5.776288]]}, "structure_after_relaxing_A": {"symbols": ["O", "O", "O", "O", "O", "O", "O", "O", "O", "O", "O", "O", "Ta", "Ta", "Ta", "Ta", "Na", "Ag", "Na", "Ag"], "cell": [[5.652, 0.0, 0.0], [0.0, 5.652, 0.0], [0.0, 0.0, 7.752469]], "positions": [[1.430668, 1.396874, 7.502973], [4.218711, 1.394309, 0.248398], [1.433289, 4.257691, 7.504071], [4.221332, 4.255126, 0.249496], [0.361176, 0.00142, 1.938117], [2.457075, 2.825431, 1.938117], [1.430668, 1.396874, 4.12573], [4.218711, 1.394309, 3.627837], [1.433289, 4.257691, 4.124632], [4.221332, 4.255126, 3.626739], [5.290824, -0.00142, 5.814352], [3.194925, 2.826569, 5.814352], [-0.0, 0.0, -0.0], [2.826, 2.826, -0.0], [-0.0, 0.0, 3.876234], [2.826, 2.826, 3.876234], [2.855899, -0.001459, 1.938117], [-0.029649, 2.825551, 1.938117], [2.796101, 0.001459, 5.814352], [0.029649, 2.826449, 5.814352]]}}], "superlattice": {"thicknesses_A": {"KNbO₃": 22.0, "Na₀.₅Ag₀.₅TaO₃": 25.2}, "atoms_held": [1, 3, 6, 8, 11, 14, 17, 20, 23, 26, 29, 31, 34, 36, 39, 42, 45, 48, 51, 53, 56, 59, 63, 66, 70, 73, 76, 79, 82, 85, 89, 92, 95, 98, 102, 105, 108, 111, 115, 118], "structure_before_relaxing_A": {"symbols": ["O", "O", "O", "O", "O", "O", "O", "O", "O", "O", "O", "O", "O", "O", "O", "O", "O", "O", "O", "O", "O", "O", "O", "O", "O", "O", "O", "O", "O", "O", "O", "O", "O", "Nb", "Nb", "Nb", "Nb", "Nb", "Nb", "Nb", "Nb", "Nb", "Nb", "Nb", "K", "K", "K", "K", "K", "K", "K", "K", "K", "K", "K", "O", "O", "O", "O", "O", "O", "O", "O", "O", "O", "O", "O", "O", "O", "O", "O", "O", "O", "O", "O", "O", "O", "O", "O", "O", "O", "O", "O", "O", "O", "O", "O", "O", "O", "O", "O", "O", "O", "O", "Ta", "Ta", "Ta", "Ta", "Ta", "Ta", "Ta", "Ta", "Ta", "Ta", "Ta", "Ta", "Ta", "Na", "Na", "Na", "Ag", "Ag", "Ag", "Na", "Na", "Na", "Na", "Ag", "Ag", "Ag"], "cell": [[5.652, 0.0, 0.0], [0.0, 5.652, 0.0], [0.0, 0.0, 47.174242]], "positions": [[1.413109, 1.412932, 47.174022], [1.413109, 1.412932, 7.992041], [1.413109, 1.412932, 15.984302], [4.239109, 1.413068, 7.992481], [4.239109, 1.413068, 15.984742], [1.412891, 4.238932, 47.174022], [1.412891, 4.238932, 7.992041], [1.412891, 4.238932, 15.984302], [4.238891, 4.239068, 7.992481], [4.238891, 4.239068, 15.984742], [5.651492, 5.651653, 1.998065], [5.651492, 5.651653, 9.990326], [5.651492, 5.651653, 17.982587], [2.826508, 2.825653, 1.998065], [2.826508, 2.825653, 9.990326], [2.826508, 2.825653, 17.982587], [1.413109, 1.412932, 3.99635], [1.413109, 1.412932, 11.988611], [1.413109, 1.412932, 19.980872], [4.239109, 1.413068, 3.99591], [4.239109, 1.413068, 11.988171], [4.239109, 1.413068, 19.980432], [1.412891, 4.238932, 3.99635], [1.412891, 4.238932, 11.988611], [1.412891, 4.238932, 19.980872], [4.238891, 4.239068, 3.99591], [4.238891, 4.239068, 11.988171], [4.238891, 4.239068, 19.980432], [0.000508, 0.000347, 5.994196], [0.000508, 0.000347, 13.986457], [2.825492, 2.826347, 5.994196], [2.825492, 2.826347, 13.986457], [2.825492, 2.826347, 21.978718], [-0.0, -0.0, 0.0], [-0.0, -0.0, 7.992261], [-0.0, -0.0, 15.984522], [2.826, 2.826, 7.992261], [2.826, 2.826, 15.984522], [-0.0, -0.0, 3.99613], [-0.0, -0.0, 11.988391], [-0.0, -0.0, 19.980652], [2.826, 2.826, 3.99613], [2.826, 2.826, 11.988391], [2.826, 2.826, 19.980652], [2.825328, 5.651693, 1.998065], [2.825328, 5.651693, 9.990326], [2.825328, 5.651693, 17.982587], [0.000672, 2.825693, 1.998065], [0.000672, 2.825693, 9.990326], [0.000672, 2.825693, 17.982587], [2.826672, 0.000307, 5.994196], [2.826672, 0.000307, 13.986457], [5.651328, 2.826307, 5.994196], [5.651328, 2.826307, 13.986457], [5.651328, 2.826307, 21.978718], [1.430668, 1.396874, 23.667339], [1.430668, 1.396874, 31.419808], [1.430668, 1.396874, 39.172277], [4.218711, 1.394309, 24.165233], [4.218711, 1.394309, 31.917702], [4.218711, 1.394309, 39.670171], [4.218711, 1.394309, 0.248398], [1.433289, 4.257691, 23.668437], [1.433289, 4.257691, 31.420906], [1.433289, 4.257691, 39.173375], [4.221332, 4.255126, 24.166331], [4.221332, 4.255126, 31.9188], [4.221332, 4.255126, 39.671269], [4.221332, 4.255126, 0.249496], [0.361176, 0.00142, 25.854952], [0.361176, 0.00142, 33.607421], [0.361176, 0.00142, 41.35989], [2.457075, 2.825431, 25.854952], [2.457075, 2.825431, 33.607421], [2.457075, 2.825431, 41.35989], [1.430668, 1.396874, 28.042565], [1.430668, 1.396874, 35.795034], [1.430668, 1.396874, 43.547503], [4.218711, 1.394309, 27.544672], [4.218711, 1.394309, 35.297141], [4.218711, 1.394309, 43.04961], [1.433289, 4.257691, 28.041467], [1.433289, 4.257691, 35.793936], [1.433289, 4.257691, 43.546405], [4.221332, 4.255126, 27.543574], [4.221332, 4.255126, 35.296043], [4.221332, 4.255126, 43.048512], [5.290824, 5.65058, 21.978718], [5.290824, 5.65058, 29.731187], [5.290824, 5.65058, 37.483656], [5.290824, 5.65058, 45.236125], [3.194925, 2.826569, 29.731187], [3.194925, 2.826569, 37.483656], [3.194925, 2.826569, 45.236125], [-0.0, -0.0, 23.916835], [-0.0, -0.0, 31.669304], [-0.0, -0.0, 39.421773], [2.826, 2.826, 23.916835], [2.826, 2.826, 31.669304], [2.826, 2.826, 39.421773], [2.826, 2.826, 0.0], [-0.0, -0.0, 27.793069], [-0.0, -0.0, 35.545538], [-0.0, -0.0, 43.298007], [2.826, 2.826, 27.793069], [2.826, 2.826, 35.545538], [2.826, 2.826, 43.298007], [2.855899, 5.650541, 25.854952], [2.855899, 5.650541, 33.607421], [2.855899, 5.650541, 41.35989], [5.622351, 2.825551, 25.854952], [5.622351, 2.825551, 33.607421], [5.622351, 2.825551, 41.35989], [2.796101, 0.001459, 21.978718], [2.796101, 0.001459, 29.731187], [2.796101, 0.001459, 37.483656], [2.796101, 0.001459, 45.236125], [0.029649, 2.826449, 29.731187], [0.029649, 2.826449, 37.483656], [0.029649, 2.826449, 45.236125]]}, "structure_after_relaxing_A": {"symbols": ["O", "O", "O", "O", "O", "O", "O", "O", "O", "O", "O", "O", "O", "O", "O", "O", "O", "O", "O", "O", "O", "O", "O", "O", "O", "O", "O", "O", "O", "O", "O", "O", "O", "Nb", "Nb", "Nb", "Nb", "Nb", "Nb", "Nb", "Nb", "Nb", "Nb", "Nb", "K", "K", "K", "K", "K", "K", "K", "K", "K", "K", "K", "O", "O", "O", "O", "O", "O", "O", "O", "O", "O", "O", "O", "O", "O", "O", "O", "O", "O", "O", "O", "O", "O", "O", "O", "O", "O", "O", "O", "O", "O", "O", "O", "O", "O", "O", "O", "O", "O", "O", "Ta", "Ta", "Ta", "Ta", "Ta", "Ta", "Ta", "Ta", "Ta", "Ta", "Ta", "Ta", "Ta", "Na", "Na", "Na", "Ag", "Ag", "Ag", "Na", "Na", "Na", "Na", "Ag", "Ag", "Ag"], "cell": [[5.652, 0.0, 0.0], [0.0, 5.652, 0.0], [0.0, 0.0, 47.174242]], "positions": [[1.446488, 1.39947, 47.053473], [1.413109, 1.412932, 7.992041], [1.378643, 1.408801, 15.976624], [4.239109, 1.413068, 7.992481], [4.205721, 1.412277, 15.992706], [1.432747, 4.238509, 47.09839], [1.412891, 4.238932, 7.992041], [1.378769, 4.237876, 15.9738], [4.238891, 4.239068, 7.992481], [4.205714, 4.234918, 15.990572], [5.725201, 5.66537, 2.014135], [5.651492, 5.651653, 9.990326], [5.656131, 5.642067, 17.9843], [2.781852, 2.808788, 1.993063], [2.826508, 2.825653, 9.990326], [2.77288, 2.824252, 17.973313], [1.441014, 1.415244, 4.026483], [1.413109, 1.412932, 11.988611], [1.398093, 1.392725, 20.024599], [4.265689, 1.41024, 3.986379], [4.239109, 1.413068, 11.988171], [4.213658, 1.406885, 19.924884], [1.441451, 4.234025, 4.01534], [1.412891, 4.238932, 11.988611], [1.396734, 4.242269, 20.035809], [4.265995, 4.240322, 3.976623], [4.238891, 4.239068, 11.988171], [4.207909, 4.232382, 19.942255], [0.003135, -0.002978, 5.997322], [0.000508, 0.000347, 13.986457], [2.846331, 2.827762, 5.99616], [2.825492, 2.826347, 13.986457], [2.922372, 2.789633, 21.951501], [-0.130898, -0.005302, 0.014509], [0.0, 0.0, 7.992261], [0.125344, -0.003233, 15.984722], [2.826, 2.826, 7.992261], [2.947693, 2.823424, 15.985403], [-0.129304, -9e-05, 3.995206], [0.0, 0.0, 11.988391], [0.137317, -0.005545, 19.97941], [2.691219, 2.823778, 4.002719], [2.826, 2.826, 11.988391], [2.972504, 2.818127, 19.966776], [2.759877, 5.651641, 2.004194], [2.825328, 5.651693, 9.990326], [2.88875, 5.646299, 17.979912], [-0.055627, 2.82361, 2.005345], [0.000672, 2.825693, 9.990326], [0.064447, 2.821214, 17.980897], [2.796166, -0.001047, 6.007415], [2.826672, 0.000307, 13.986457], [5.61927, 2.825887, 6.006063], [5.651328, 2.826307, 13.986457], [5.71349, 2.820229, 21.944324], [1.430302, 1.398699, 23.789987], [1.430668, 1.396874, 31.419808], [1.344919, 1.494119, 39.142134], [4.226437, 1.377852, 24.062777], [4.218711, 1.394309, 31.917702], [4.110678, 1.297989, 39.642047], [4.251328, 1.409755, 0.07679], [1.483282, 4.283142, 23.736156], [1.433289, 4.257691, 31.420906], [1.522123, 4.35623, 39.202262], [4.269011, 4.209977, 24.038316], [4.221332, 4.255126, 31.9188], [4.327732, 4.164434, 39.682851], [4.238412, 4.251004, 0.132403], [0.29155, -0.062265, 25.860722], [0.361176, 0.00142, 33.607421], [0.328312, 0.124175, 41.343707], [2.518931, 2.846359, 25.856004], [2.457075, 2.825431, 33.607421], [2.48723, 2.849652, 41.358435], [1.50918, 1.304913, 27.999823], [1.430668, 1.396874, 35.795034], [1.31264, 1.549459, 43.551985], [4.300787, 1.488404, 27.537446], [4.218711, 1.394309, 35.297141], [4.099127, 1.278213, 43.129779], [1.327878, 4.163974, 28.052662], [1.433289, 4.257691, 35.793936], [1.585555, 4.414858, 43.450268], [4.110872, 4.351144, 27.585535], [4.221332, 4.255126, 35.296043], [4.368773, 4.140385, 43.043137], [5.466059, 5.654185, 21.940351], [5.298493, 5.68072, 29.735273], [5.290824, 5.65058, 37.483656], [5.414643, 5.582055, 45.226516], [3.188766, 2.826688, 29.729148], [3.194925, 2.826569, 37.483656], [3.095505, 2.882538, 45.235796], [0.125406, -0.010067, 23.902453], [0.0, 0.0, 31.669304], [0.018346, -0.123331, 39.412823], [2.91583, 2.817172, 23.921033], [2.826, 2.826, 31.669304], [2.831614, 2.695897, 39.420908], [2.728046, 2.826504, 0.005551], [-0.138222, -0.000354, 27.778821], [0.0, 0.0, 35.545538], [0.144611, 0.007857, 43.299284], [2.694134, 2.813125, 27.8145], [2.826, 2.826, 35.545538], [2.956456, 2.807733, 43.279113], [2.813738, 5.652278, 25.829915], [2.855899, 5.650541, 33.607421], [2.916508, 5.497531, 41.361581], [5.622963, 2.837525, 25.86655], [5.622351, 2.825551, 33.607421], [5.668497, 2.770713, 41.350837], [2.990931, -0.001382, 21.959864], [2.743594, -0.035205, 29.7295], [2.796101, 0.001459, 37.483656], [2.848852, 0.004823, 45.241475], [-0.011533, 2.816965, 29.753621], [0.029649, 2.826449, 37.483656], [0.020549, 2.855342, 45.235346]]}}, "run_times": ["r²SCAN relaxation of a strained layer in the DFT code, 4 runs (20 atoms): 16 to 90 s each on 16 vCPUs (AMD EPYC, Intel Xeon).", "r²SCAN bands and permittivity of a strained layer in the DFT code, 2 runs (20 atoms): 78 to 93 s each on 16 vCPUs (AMD EPYC, Intel Xeon).", "r²SCAN, HSE06, dielectric-dependent hybrid and spin–orbit levels of a strained layer in the DFT code, 2 runs (20 atoms): 92 to 177 s each on 16 vCPUs (AMD EPYC, Intel Xeon).", "r²SCAN relaxation of the superlattice (120 atoms): 287 s on 16 vCPUs (AMD EPYC)."]}